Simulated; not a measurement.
{"formula": "Rh2TiIn", "space_group": "P4/mmm", "property": "Bader charges", "method": {"name": "r²SCAN, with Bader's analysis of the density", "program": "our DFT code", "known_error": "In our tests on over 100 crystals, our DFT code's and VASP's mean charges of an element differed by 0.01 e in the median, and by about 0.3 e at most, in perchlorates, where our DFT code's match a calculation with all the electrons."}, "notes": ["A Bader charge is not an oxidation state: in a salt it's usually smaller, and in an alloy it also counts how the atoms share the space.", "Our own script averages the atoms' charges, and gives any maximum of the density on a bond between two like atoms of a non-metal or metalloid to those atoms.", "Electrons between the atoms, as in an electride, count as an atom's unless the density has a maximum there."], "caution": "The crystal's structure or ground state is in some doubt; see the notes after the results.", "structure": {"cell": {"a": 3.062, "c": 6.697}, "sites": [["Rh", "2g", 0, 0, 0.222], ["Ti", "1c", 0.5, 0.5, 0], ["In", "1d", 0.5, 0.5, 0.5]], "relaxed_in": "r²SCAN", "starting_structure": "a calculated one from the Alexandria database"}, "values": {"mean_charges_e": {"Rh": -1.03, "Ti": 1.54, "In": 0.53}, "mean_basin_volumes_Å3": {"Rh": 18.8, "Ti": 9.0, "In": 16.1}}, "ground_state": {"method": "r²SCAN", "program": "our DFT code", "energy_above_hull_meV_per_atom": 39, "magnetic_order": "none"}, "notes_on_the_results": {"notes": ["The remaining notes are on the crystal's structure and ground state.", "The crystal lies 39 meV per atom above another structure of this formula, one from OQMD in space group I4/mmm."]}, "run_times": {"this_property": ["Our DFT code, r²SCAN single point with Bader charges (4 atoms, 3,150 k-points): 16 s on 4 vCPUs (AMD EPYC)."]}}